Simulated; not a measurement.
{"formula": "K2MnPo2", "space_group": "Ibam", "property": "Bader charges", "method": {"name": "r²SCAN+rVV10, with Bader's analysis of the density", "program": "our DFT code", "known_error": "In our tests on over 100 crystals, our DFT code's and VASP's mean charges of an element differed by 0.01 e in the median, and by about 0.3 e at most, in perchlorates, where our DFT code's match a calculation with all the electrons."}, "notes": ["A Bader charge is not an oxidation state: in a salt it's usually smaller, and in an alloy it also counts how the atoms share the space.", "Our own script averages the atoms' charges, and gives any maximum of the density on a bond between two like atoms of a non-metal or metalloid to those atoms.", "The values leave out spin–orbit coupling.", "The remaining notes are on the crystal's structure and ground state.", "Nearly all the compounds of Po from which the hull is built are copies of like elements' compounds, so a missing competing phase is likelier than usual.", "Without spin–orbit coupling, the gap in r²SCAN+rVV10 of a compound of Pb, Bi or Po can be far wider than the real one, as it is in PbTe and Bi₂Te₃.", "With spin–orbit coupling a gap in r²SCAN+rVV10 is usually too narrow, so it needn't be nearer the real one than the gap without.", "r²SCAN+rVV10 can choose the wrong magnetic order, or give one to a crystal that really has none."], "values": {"mean_charges_e": {"K": 0.78, "Mn": 0.79, "Po": -1.18}, "mean_basin_volumes_Å3": {"K": 24.1, "Mn": 17.1, "Po": 62.1}}, "structure": {"cell": {"a": 7.542, "b": 14.42, "c": 6.973}, "sites": [["K", "8j", 0.1792, 0.3591, 0], ["Mn", "4a", 0, 0, 0.25], ["Po", "8j", 0.2028, 0.1114, 0]], "relaxed_in": "r²SCAN+rVV10", "starting_structure": "a guess, made by putting other elements into another crystal's structure, with its cell estimated from like compounds, by learned potentials and a fit to DFT's volumes"}, "ground_state": {"method": "r²SCAN+rVV10", "program": "our DFT code", "energy_above_hull_meV_per_atom": 0, "magnetic_order": "antiferromagnetic"}, "run_times": {"this_property": ["Our DFT code, r²SCAN+rVV10 single point with Bader charges (10 atoms, 120 k-points, spin-polarised): 46 s on 16 vCPUs (Intel Xeon)."]}}